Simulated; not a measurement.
{"formula": "LiGaRh4O8", "space_group": "F-43m", "property": "refractive index and optical absorption", "method": {"name": "r²SCAN by independent particles, moved to HSE06's gap, without excitons, local fields, phonons or spin–orbit coupling", "program": "dft"}, "notes": ["If this gap lies between the filled and the empty d levels of Rh, excitations within that shell can absorb light far below it.", "The onsets share the error of HSE06's gap. In our tests on 13 compounds of Ru, Rh or Os without moments, to which it gave under 2.3 eV, HSE06's gap was always wider than the measured one, by 0.35 eV on average.", "The remaining notes are on the crystal's structure and ground state.", "In our tests on compounds of Rh, Ir, Pd, Pt or Au with oxygen or a halogen, the gap in r²SCAN was typically 30 to 50% narrower than HSE06's, which may itself be too wide."], "caution": "Some of these results are doubtful; see the notes after them.", "structure": {"cell": {"a": 8.472}, "sites": [["Li", "4a", 0, 0, 0], ["Ga", "4c", 0.25, 0.25, 0.25], ["Rh", "16e", 0.6269, 0.6269, 0.6269], ["O", "16e", 0.3792, 0.3792, 0.3792], ["O", "16e", 0.8637, 0.8637, 0.8637]], "relaxed_in": "r²SCAN", "starting_structure": "a calculated one from the Materials Cloud three-dimensional crystals database, as copied in the data set Massive Atomic Diversity"}, "values": {"refractive_index_at_long_wavelengths": 2.42, "electronic_permittivity": 5.88, "refractive_index_at_589_nm": 2.57, "abbe_number": null, "onset_of_direct_absorption_at_1_per_μm_eV": 2.87, "onset_above_band_gap_eV": 0.19, "onset_of_direct_absorption_at_10_per_μm_eV": 3.24, "direct_absorption_at_589_nm_per_μm": 0, "efficiency_of_an_ideal_solar_cell_0.5_μm_thick_by_direct_absorption_percent": 7.0}, "ground_state": {"method": "r²SCAN", "program": "dft", "energy_above_hull_meV_per_atom": 11, "magnetic_order": "none"}, "notes_on_the_results": {"notes": ["The shift to HSE06's gap, of 1.46 eV, is probably set by d or f levels. It would then be false for the other transitions, and this spectrum far from the real one.", "Every transition is moved up by 1.46 eV, which makes the least direct gap 2.68 eV, as in HSE06. That is also its band gap.", "The transition across r²SCAN's least direct gap, at X, is weak: its Kane energy 2|p|²/m is 0.06 eV, as a mean over polarisations. That is summed over the 2 transitions within about 0.03 eV of the lowest. No transition at that point up to 3.0 eV higher has a mean Kane energy of 1 eV.", "Up to 10 eV, the mean ε₂, smoothed, has peaks of 5.1 at 3.8 eV, 5.8 at 4.4 eV and 11 at 7.5 eV.", "The index rises by 0.1506 from 656 to 486 nm, for an Abbe number of 10.4, which doesn't count, since the crystal absorbs at or near those wavelengths.", "Sunlight (AM1.5G) offers 4.2 mA/cm² above the band gap of 2.68 eV, of which a film 500 nm thick on a mirror, with no reflection at its front, absorbs 3.2. With only the radiative loss of a perfect absorber with that gap, a film's efficiency would be 7.0%. That is as uncertain as the absorption near the edge.", "The shift exceeds the gap that it corrects, so the strength of the absorption near the edge is uncertain."], "on_the_method": {"known_error": "In our test on pyrite, in which so large a shift was set by d levels, this method put the edge of absorption over 1 eV too high."}}, "run_times": {"this_property": ["HSE06 single point with band energies (14 atoms, 5×5×5 k-mesh, bands at 3 k-points): 49 s on 16 vCPUs (AMD EPYC).", "r²SCAN single point with independent-particle optics, 2 runs (14 atoms, 5×5×5 k-mesh): 12 s (1 k-point for the optics, 38 empty bands) and 91 s (57 empty bands) on 4 vCPUs (AMD EPYC).", "Together these used 20 vCPU-minutes."]}}